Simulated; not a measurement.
{"material": "amorphous SiO₂/largely crystalline HfO₂ with an oxide layer of Ac, at 3.6×10¹⁴ cations/cm²", "family": "thinner and thicker dipole layers between amorphous silica and largely crystalline hafnia", "design": {"dopant": "Ac", "codopant": null, "share": 50, "cations": 4}, "added_cations_1e14_per_cm2": {"Ac": 3.63}, "method": "Learned potentials made this structure. NEP89 quenched the two films, and PET-MAD relaxed them, and then, with every mass set to 25 u, melted the middle of the stack at 5000 K, held it at 3200 K for 4.5 ps, cooled it to 1400 K in 9 ps and then to 100 K, and relaxed it. r²SCAN at 500 eV (PAW, Γ point, dipole correction) then relaxed it for up to 12 steps, towards 0.12 eV/Å. Atoms tagged 0 stayed where the potentials put them, and those tagged 2 moved as one body. The undoped stacks' and crystalline oxides' values were calculated beforehand in the DFT code, with the same PAW files. A threshold shift is the vacuum step of a blank, which is the same stack with a layer of HfO₂, less this stack's. The blank's layer has as many cations as this one. What HSE06 adds to the blank is taken from a blank with eight. No cell was tested for whether bonds still join the silica to the hafnia.", "check_against_measurements": "At this dose the method failed its check. With La, Al and Y, mean shifts from the blank were 0.165 V off, where predicting no shift gives 0.166, though the three came out in the measured order. From the stack with no layer, which wasn't the check's zero, they were 0.05 V off. The measured values were interpolated or scaled from other doses, and the other elements and quantities are unchecked at this one. No measured shift was compared for Ac.", "limits": "There is no silicon channel, gate metal or fixed charge, and the layer was put at the interface by hand. The potentials have no explicit long-range electrostatics. PET-MAD's energies favour large dipoles more than r²SCAN's do, so it probably exaggerates differences between layers. The slab's free faces can set its gap. The melt's height is fixed by an assumed volume for each oxide, which the added thickness mostly repeats.", "note": "This is one small glass. Its step scatters from glass to glass by 0.6 to 1.2 V, depending on the layer, so only the mean of many is a prediction. A state's shares are as the DFT code divides it among the atoms, and another division would give other shares.", "zero_of_the_shifts": "The blank only adds HfO₂ to HfO₂, which should shift nothing, yet its vacuum step lies 0.21 ± 0.05 V from that of the stack with no layer, for an unknown cause. So the zero of these shifts is unsure by about that much, and those from the blank were mostly more negative than the measured ones.", "threshold_shift_of_all_cells_V": {"mean": -0.321, "standard_error": 0.074, "cells": 128, "mean_from_the_stack_with_no_layer": -0.108}, "r2SCAN": {"vacuum_step_hafnia_less_silica_eV": -0.981, "slab_gap_eV": 4.266, "highest_filled_state_shares": {"O": 0.95, "Si": 0.02, "Hf": 0.01, "Ac": 0.01}, "lowest_empty_state_shares": {"O": 0.5, "Si": 0.03, "Hf": 0.41, "Ac": 0.05}, "threshold_shift_V": 0.061, "largest_force_left_eV_per_angstrom": 0.323, "dopants": {"Ac": {"effective_coordination_number": 4.63, "oxygen_bond_angstrom": 2.484, "share_of_its_oxygens_on_Si": 0.62, "share_of_its_oxygens_on_Hf": 0.56}}, "Si_O_Si_bridges": 42, "oxygens_on_one_Si": 12, "O_O_bonds": 0}, "structure_from_the_learned_potentials": {"cell_angstrom": [10.5, 10.5, 28.0], "elements": "O Si O Si O O O O O O Si O Si O O O O Si O Si O O O Si O O Si O O O O Si Si Si O O Si O Si O O O O O O O Si Si Si O Si O Si Si O Si O O O O Si O Si Si O O O O O O Si O O Hf O O Hf Hf Hf Hf O Hf O O Hf O Hf Hf Hf Hf O Hf O O O Hf O O Hf Hf O O O O O O O O O O O Hf Hf O O O O O Hf O Hf Hf O Hf Hf O O O Hf O O O O O O O Hf O O O O O O O O Ac Ac O O O Ac O Ac O", "tags": "0111001110100100101001000110011000001110001100011101000001111011111110112112122221121222211112211221122221221212112122212112111222211211111212111111111111", "positions_angstrom": [[3.092, 1.121, 7.485], [1.555, 2.415, 16.112], [5.192, 6.195, 9.766], [6.102, 9.23, 10.878], [2.183, 6.984, 5.693], [3.866, 6.94, 7.734], [1.802, 2.476, 9.19], [1.966, 0.948, 15.72], [4.5, 9.566, 10.762], [9.058, 6.115, 8.403], [2.877, 9.95, 11.007], [5.565, 9.463, 7.326], [1.804, 0.98, 8.45], [10.484, 7.124, 10.399], [3.583, 2.873, 5.671], [0.832, 9.074, 6.332], [0.36, 4.655, 9.225], [8.568, 6.41, 6.892], [2.165, 10.406, 9.598], [7.041, 9.083, 7.888], [3.903, 4.361, 7.968], [9.751, 9.563, 11.164], [1.005, 6.893, 8.005], [4.42, 4.039, 6.453], [9.868, 6.897, 6.003], [6.145, 7.814, 11.738], [8.697, 0.314, 11.42], [9.535, 0.22, 5.324], [8.294, 2.97, 7.953], [2.706, 3.284, 16.97], [2.864, 0.46, 12.247], [8.001, 0.454, 5.857], [0.483, 0.132, 6.059], [3.167, 1.306, 5.88], [6.786, 10.088, 5.119], [8.024, 4.979, 6.27], [3.638, 6.096, 13.79], [6.694, 5.38, 11.722], [7.142, 3.817, 11.476], [7.524, 7.674, 7.134], [7.779, 2.079, 5.678], [0.487, 0.898, 7.505], [6.854, 8.929, 9.471], [10.458, 7.718, 12.913], [7.997, 10.326, 7.386], [5.934, 3.531, 6.66], [3.774, 6.914, 6.09], [8.102, 2.692, 9.577], [1.63, 3.94, 9.912], [1.099, 3.114, 14.693], [7.532, 3.424, 6.602], [4.158, 6.121, 12.207], [3.947, 5.738, 8.841], [5.308, 9.598, 5.729], [4.627, 8.132, 5.378], [0.841, 7.464, 6.481], [4.285, 0.281, 5.312], [8.65, 3.741, 10.795], [7.138, 10.223, 11.644], [1.038, 7.918, 15.269], [0.615, 6.807, 14.138], [4.343, 5.45, 5.626], [0.007, 6.208, 9.074], [5.463, 6.381, 11.334], [6.532, 2.983, 10.179], [4.12, 7.434, 14.499], [1.36, 3.667, 11.451], [2.767, 5.194, 9.858], [9.161, 1.179, 12.681], [1.712, 0.873, 5.247], [0.289, 8.328, 11.439], [0.277, 3.051, 17.025], [3.8, 3.056, 20.875], [6.789, 8.581, 17.285], [10.418, 4.676, 19.119], [9.001, 8.303, 22.829], [3.951, 6.592, 18.834], [10.298, 3.052, 22.457], [2.386, 8.304, 21.356], [5.05, 3.052, 22.459], [6.521, 10.052, 21.067], [6.758, 1.359, 17.4], [4.491, 1.681, 14.303], [9.05, 6.551, 20.871], [1.46, 8.026, 17.231], [9.0, 1.305, 22.829], [10.297, 6.551, 22.457], [10.299, 10.051, 22.458], [7.635, 1.302, 21.354], [1.317, 4.799, 17.719], [2.654, 8.266, 19.244], [3.987, 2.95, 18.652], [2.664, 4.711, 19.246], [9.05, 10.051, 20.872], [3.752, 8.305, 22.832], [5.727, 3.1, 14.791], [2.884, 9.451, 17.057], [3.751, 4.809, 22.833], [2.385, 4.805, 21.357], [6.835, 4.713, 17.441], [5.416, 10.241, 17.02], [0.942, 4.802, 22.879], [3.751, 1.305, 22.832], [9.001, 4.804, 22.83], [1.272, 6.554, 21.068], [0.095, 6.328, 17.265], [9.051, 3.052, 20.871], [6.194, 8.301, 22.877], [6.976, 4.772, 15.361], [6.523, 3.052, 21.068], [10.476, 1.158, 18.812], [5.049, 10.051, 22.458], [9.3, 10.116, 18.855], [7.951, 8.306, 19.19], [6.193, 1.302, 22.88], [5.175, 8.117, 18.458], [1.272, 3.052, 21.07], [1.272, 10.054, 21.069], [7.636, 4.802, 21.354], [7.91, 1.325, 19.223], [2.384, 1.303, 21.358], [9.174, 6.566, 18.739], [10.428, 8.512, 18.444], [7.635, 8.303, 21.354], [3.939, 10.109, 18.659], [5.464, 3.053, 16.903], [5.259, 1.392, 18.849], [3.8, 10.053, 20.874], [5.048, 6.551, 22.457], [6.521, 6.552, 21.067], [3.801, 6.555, 20.873], [7.88, 4.946, 19.201], [6.704, 8.373, 15.357], [0.943, 8.302, 22.881], [7.706, 6.62, 17.226], [2.8, 1.296, 19.122], [9.478, 2.852, 18.826], [5.139, 4.961, 18.523], [8.08, 3.094, 17.387], [0.943, 1.301, 22.881], [2.677, 6.387, 17.27], [6.193, 4.801, 22.879], [8.07, 10.187, 17.236], [9.862, 5.82, 14.462], [8.615, 1.212, 10.02], [9.142, 2.798, 14.338], [2.702, 2.769, 13.003], [1.886, 8.693, 11.412], [7.167, 1.778, 15.358], [1.985, 5.978, 13.733], [7.626, 6.726, 14.161], [4.242, 4.611, 14.241], [3.808, 9.89, 14.88], [6.975, 3.239, 12.978]]}, "structure_after_r2SCAN": {"cell_angstrom": [10.5, 10.5, 28.0], "elements": "O Si O Si O O O O O O Si O Si O O O O Si O Si O O O Si O O Si O O O O Si Si Si O O Si O Si O O O O O O O Si Si Si O Si O Si Si O Si O O O O Si O Si Si O O O O O O Si O O Hf O O Hf Hf Hf Hf O Hf O O Hf O Hf Hf Hf Hf O Hf O O O Hf O O Hf Hf O O O O O O O O O O O Hf Hf O O O O O Hf O Hf Hf O Hf Hf O O O Hf O O O O O O O Hf O O O O O O O O Ac Ac O O O Ac O Ac O", "tags": "0111001110100100101001000110011000001110001100011101000001111011111110112112122221121222211112211221122221221212112122212112111222211211111212111111111111", "positions_angstrom": [[3.092, 1.121, 7.485], [2.054, 2.126, 15.885], [5.283, 6.114, 9.665], [6.191, 9.163, 10.861], [2.183, 6.984, 5.693], [3.866, 6.94, 7.734], [1.819, 2.454, 9.212], [2.149, 0.585, 15.646], [4.596, 9.51, 10.695], [9.058, 6.115, 8.403], [2.971, 9.91, 10.927], [5.565, 9.463, 7.326], [1.804, 0.98, 8.45], [10.551, 7.0, 10.427], [3.583, 2.873, 5.671], [0.832, 9.074, 6.332], [0.398, 4.614, 9.141], [8.568, 6.41, 6.892], [2.209, 10.371, 9.547], [7.041, 9.083, 7.888], [3.903, 4.361, 7.968], [9.831, 9.392, 11.192], [1.005, 6.893, 8.005], [4.42, 4.039, 6.453], [9.868, 6.897, 6.003], [6.236, 7.717, 11.64], [8.81, 0.193, 11.383], [9.535, 0.22, 5.324], [8.294, 2.97, 7.953], [3.259, 2.879, 16.786], [3.001, 0.43, 12.152], [8.001, 0.454, 5.857], [0.483, 0.132, 6.059], [3.167, 1.306, 5.88], [6.786, 10.088, 5.119], [8.024, 4.979, 6.27], [4.079, 5.946, 13.743], [7.014, 5.324, 11.466], [7.381, 3.726, 11.386], [7.524, 7.674, 7.134], [7.779, 2.079, 5.678], [0.487, 0.898, 7.505], [6.935, 8.894, 9.453], [10.779, 7.555, 12.918], [7.997, 10.326, 7.386], [5.934, 3.531, 6.66], [3.774, 6.914, 6.09], [8.201, 2.525, 9.53], [1.619, 3.928, 9.926], [1.744, 2.841, 14.448], [7.532, 3.424, 6.602], [4.483, 5.752, 12.118], [3.947, 5.738, 8.841], [5.308, 9.598, 5.729], [4.627, 8.132, 5.378], [0.841, 7.464, 6.481], [4.285, 0.281, 5.312], [8.847, 3.577, 10.657], [7.231, 10.146, 11.632], [1.598, 7.775, 15.139], [1.073, 6.632, 14.082], [4.343, 5.45, 5.626], [0.021, 6.163, 9.055], [5.694, 6.249, 11.209], [6.66, 2.834, 10.187], [4.569, 7.356, 14.26], [1.388, 3.666, 11.468], [2.78, 5.193, 9.867], [9.33, 1.093, 12.573], [1.712, 0.873, 5.247], [0.44, 8.214, 11.433], [0.803, 2.878, 16.74], [4.5, 2.736, 20.647], [7.439, 8.291, 17.067], [11.12, 4.383, 18.911], [9.701, 7.983, 22.602], [4.624, 6.273, 18.604], [10.997, 2.732, 22.23], [3.086, 7.984, 21.129], [5.749, 2.732, 22.232], [7.221, 9.732, 20.84], [7.356, 1.035, 17.15], [4.739, 1.616, 14.17], [9.75, 6.231, 20.644], [2.125, 7.764, 17.101], [9.7, 0.985, 22.602], [10.997, 6.231, 22.23], [10.999, 9.731, 22.231], [8.334, 0.982, 21.126], [1.978, 4.511, 17.492], [3.306, 7.937, 19.022], [4.596, 2.613, 18.445], [3.343, 4.398, 19.013], [9.749, 9.731, 20.645], [4.452, 7.985, 22.605], [6.116, 2.894, 14.701], [3.495, 9.227, 16.867], [4.451, 4.489, 22.606], [3.085, 4.485, 21.13], [7.486, 4.409, 17.263], [6.077, 9.904, 16.837], [1.642, 4.482, 22.652], [4.451, 0.985, 22.604], [9.701, 4.484, 22.603], [1.972, 6.234, 20.841], [0.774, 6.07, 17.086], [9.751, 2.732, 20.644], [6.894, 7.981, 22.65], [7.55, 4.465, 15.219], [7.223, 2.732, 20.841], [11.11, 0.923, 18.559], [5.749, 9.731, 22.231], [9.958, 9.864, 18.612], [8.618, 8.027, 18.977], [6.893, 0.982, 22.653], [5.827, 7.811, 18.263], [1.972, 2.732, 20.843], [1.972, 9.734, 20.842], [8.336, 4.482, 21.126], [8.558, 1.033, 18.998], [3.084, 0.984, 21.13], [9.84, 6.288, 18.515], [11.083, 8.229, 18.293], [8.334, 7.983, 21.127], [4.632, 9.782, 18.424], [6.02, 2.785, 16.793], [5.897, 1.069, 18.64], [4.5, 9.733, 20.646], [5.748, 6.231, 22.23], [7.221, 6.232, 20.84], [4.501, 6.235, 20.646], [8.615, 4.541, 18.986], [7.413, 8.011, 15.176], [1.643, 7.982, 22.654], [8.351, 6.291, 17.096], [3.455, 0.97, 18.939], [10.088, 2.608, 18.571], [5.836, 4.698, 18.372], [8.705, 2.76, 17.088], [1.643, 0.982, 22.654], [3.338, 6.102, 17.045], [6.893, 4.481, 22.652], [8.72, 9.902, 17.001], [10.384, 5.583, 14.415], [8.709, 1.034, 9.934], [9.615, 2.671, 14.299], [3.235, 2.89, 12.631], [2.024, 8.615, 11.314], [7.543, 1.514, 15.134], [2.429, 5.81, 13.646], [8.162, 6.413, 13.864], [4.691, 4.516, 14.285], [3.921, 9.801, 14.549], [7.239, 3.224, 12.892]]}, "run_times": ["melt and quench of 2 cells with the learned potential PET-MAD, 64 runs (154 atoms): 1,925 to 4,629 s each on 4 vCPUs (AMD EPYC, Intel Xeon).", "r²SCAN relaxation, 128 runs (154 atoms): 229 to 1,231 s each on 16 vCPUs (AMD EPYC, Intel Xeon).", "HSE06 single point, 4 runs (154 atoms): 626 to 1,275 s each on 16 vCPUs (AMD EPYC)."]}